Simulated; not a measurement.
{"formula": "BaCa3Au2", "space_group": "C2/m", "property": "electric field gradients and quadrupole couplings", "method": {"name": "r²SCAN", "program": "dft", "known_error": "These runs use's own PAW data, which differ from the ground state's."}, "notes": ["The gradients are for atoms at rest. Vzz is the tensor's principal value of largest size. A coupling is the size of eQVzz/h, for the isotope's tabulated quadrupole moment Q (Stone, IAEA, INDC(NDS)-0833, 2021). A site's number counts its element's sites in the structure's order.", "Spin–orbit coupling is left out, which can move the gradients at and beside Au. In our tests it moved some heavy elements' by next to nothing, and Bi's in Bi₂Se₃ by over half."], "caution": "Some of these results are doubtful; see the notes after them.", "values": {"sites": {"Ba": {"Vzz_1e21_V_per_m2": -4.9, "asymmetry": 0.65, "isotope": "137Ba", "quadrupole_coupling_size_MHz": 27.9, "highest_NQR_line_MHz": 14.9}, "Ca1": {"Vzz_1e21_V_per_m2": 0.94, "asymmetry": 0.96, "isotope": "43Ca", "quadrupole_coupling_size_MHz": 0.931, "highest_NQR_line_MHz": 0.18}, "Ca2": {"Vzz_1e21_V_per_m2": 0.98, "asymmetry": 0.02, "isotope": "43Ca", "quadrupole_coupling_size_MHz": 0.966, "highest_NQR_line_MHz": 0.207}, "Ca3": {"Vzz_1e21_V_per_m2": 1.36, "asymmetry": 0.85, "isotope": "43Ca", "quadrupole_coupling_size_MHz": 1.34, "highest_NQR_line_MHz": 0.266}, "Au1": {"Vzz_1e21_V_per_m2": 12.3, "asymmetry": 0.12, "Vzz_axis": "along b", "isotope": "197Au", "quadrupole_coupling_size_MHz": 163, "highest_NQR_line_MHz": 81.5}, "Au2": {"Vzz_1e21_V_per_m2": -20.6, "asymmetry": 0.26, "Vzz_axis": "at 84° to its shortest bond (to Ca)", "isotope": "197Au", "quadrupole_coupling_size_MHz": 273, "highest_NQR_line_MHz": 138}}}, "structure": {"cell": {"a": 19.342, "b": 4.296, "c": 10.787, "beta": 114.82}, "sites": [["Ba", "4i", 0.1197, 0, 0.1583], ["Ca", "4i", 0.033, 0, 0.687], ["Ca", "4i", 0.3227, 0, 0.0909], ["Ca", "4i", 0.3368, 0, 0.461], ["Au", "4i", 0.2188, 0, 0.7644], ["Au", "4i", 0.4807, 0, 0.1226]], "relaxed_in": "r²SCAN", "starting_structure": "a calculated one from the Alexandria database"}, "ground_state": {"method": "r²SCAN", "program": "dft", "energy_above_hull_meV_per_atom": 65, "magnetic_order": "none"}, "notes_on_the_results": {"notes": ["By Löwdin's projections in the DFT code, Au1's d orbitals hold 9.68 electrons, and dxy + dx²−y² − (dxz + dyz)/2 − dz² is +0.01, with z along the axis of Vzz; Au2's d orbitals hold 9.70 electrons, and dxy + dx²−y² − (dxz + dyz)/2 − dz² is −0.01, with z along the axis of Vzz. These counts move charge from anions to cations, so they compare only between sites with like neighbours, and to about 0.03 electron. A positive imbalance makes Vzz more positive, but uneven p orbitals, which aren't counted, often outweigh it.", "The gradient at Au1 and Au2 is less sure than the known error says. Those of linear gold(I) were 11 to 38% too small, and those of square-planar gold(III) up to 1.9 mm/s off, most of all where the measured one is near zero.", "At Ba, Ca1, Ca2 and Ca3, a coarser mesh of k-points may change the gradient by up to a quarter, or by 0.04 × 10²¹ V/m² where it is small.", "Where the asymmetry is near 1, Vzz's sign and axis say little."]}, "run_times": {"this_property": ["r²SCAN single point with electric field gradients (12 atoms, 450 k-points): 2.4 min on 4 vCPUs (Intel Xeon).", "r²SCAN single point with electric field gradients on a coarser k-mesh as a check (12 atoms, 240 k-points): 76 s on 4 vCPUs (Intel Xeon).", "r²SCAN single point (12 atoms, 240 k-points): 32 s on 16 vCPUs (Intel Xeon).", "Together these used 23 vCPU-minutes."]}}